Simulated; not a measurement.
{"formula": "Li2CoSiO4", "space_group": "Pna2_1", "property": "dielectric response", "method": {"name": "r²SCAN+U (U = 2.3 eV on Co) finite displacements for the vibrations and the Born charges, by forces and Berry phases, and HSE06 perturbation theory for the electronic permittivity, at 0 K, in its magnetic order and averaged over that order's domains", "program": "dft", "known_error": "In our tests of this method on magnetic insulators in which HSE06 gave a value, most of them with a U, the electronic permittivity was typically 5% from the measured one (12 crystals, whose mean errors reached 10%), and the static one typically 7% (15, many measured at room temperature, whose mean errors reached 21%)."}, "notes": ["Perturbation theory here doesn't take r²SCAN with spin, so the electronic permittivity is HSE06's, on the same structure.", "The indices and the reflectance, at normal incidence, hold well below the gap and above the vibrations, and the polarisability is by Clausius and Mossotti's relation. A single permittivity is a mean over directions, and the single index and the reflectance follow from the mean electronic permittivity. The principal indices are listed lowest first, and the birefringence is their spread.", "Tensors have x along a and y in the plane of a and b, and a Born tensor is that of the atom at its site's listed position, with a row for each direction of the field. An element's sites are numbered in the structure's order.", "The listed frequencies are harmonic, at Γ and transverse, with each degenerate set given once. Stability away from Γ wasn't calculated.", "The static permittivity is for a cell that keeps its shape, so it leaves out any part from a piezoelectric strain.", "The remaining notes are on the crystal's structure and ground state.", "In our tests on oxides, the gap in r²SCAN with a U missed measured ones by 0.5 eV on average, and was about as often too wide as too narrow.", "r²SCAN+U can choose the wrong magnetic order, or give one to a crystal that really has none."], "values": {"static_permittivity": 6.25, "electronic_permittivity": 2.87, "ionic_permittivity": 3.39, "refractive_index": 1.69, "principal_refractive_indices": [1.669, 1.702, 1.707], "birefringence": 0.038, "reflectance_below_the_gap": 0.066, "electronic_polarisability_Å3_per_formula_unit": 7.51, "static_permittivity_tensor": [[6.25, 0, 0], [0, 5.78, 0], [0, 0, 6.73]], "electronic_permittivity_tensor": [[2.9, 0, 0], [0, 2.79, 0], [0, 0, 2.91]], "born_charges_e": [{"site": "Li1", "mean": 1.05, "tensor": [[1.0, -0.07, 0], [-0.11, 1.1, -0.01], [-0.02, 0.06, 1.06]]}, {"site": "Li2", "mean": 1.04, "tensor": [[1.01, -0.04, -0.02], [0.01, 1.08, 0.02], [0.04, -0.03, 1.03]]}, {"site": "Co", "mean": 2.02, "tensor": [[2.14, 0.1, -0.02], [-0.18, 1.75, -0.06], [-0.12, 0.14, 2.17]]}, {"site": "Si", "mean": 3.04, "tensor": [[3.16, 0.35, -0.08], [0.22, 2.93, 0.21], [0.19, -0.36, 3.04]]}, {"site": "O1", "mean": -1.79, "tensor": [[-2.34, -0.28, -0.16], [-0.22, -1.6, 0.1], [-0.1, 0.01, -1.44]]}, {"site": "O2", "mean": -1.79, "tensor": [[-1.38, 0.07, 0.12], [0.15, -1.65, -0.29], [0.09, -0.17, -2.32]]}, {"site": "O3", "mean": -1.77, "tensor": [[-1.49, 0.16, -0.11], [0.25, -1.71, 0.27], [-0.19, 0.41, -2.09]]}, {"site": "O4", "mean": -1.81, "tensor": [[-2.1, -0.47, 0.01], [-0.48, -1.89, -0.23], [-0.05, -0.15, -1.45]]}], "infrared_active_frequencies_cm-1": [88, 113, 114, 140, 158, 184, 186, 194, 203, 205, 209, 216, 237, 249, 249, 254, 268, 269, 340, 344, 361, 371, 373, 375, 384, 387, 395, 404, 407, 414, 416, 418, 426, 428, 434, 435, 443, 444, 445, 452, 455, 456, 470, 482, 495, 503, 508, 509, 509, 528, 535, 543, 564, 565, 577, 584, 621, 827, 829, 833, 868, 869, 881, 882, 884, 888, 897, 926, 1003], "permittivity_that_each_adds": [0.0, 0.0, 0.0, 0.0, 0.0, 0.04, 0.02, 0.01, 0.01, 0.12, 0.03, 0.0, 0.03, 0.19, 0.0, 0.02, 0.0, 0.01, 0.02, 0.0, 0.0, 0.02, 0.05, 0.08, 0.04, 0.01, 0.05, 0.16, 0.17, 0.33, 0.01, 0.04, 0.02, 0.0, 0.21, 0.02, 0.13, 0.01, 0.01, 0.09, 0.03, 0.25, 0.05, 0.01, 0.08, 0.0, 0.06, 0.01, 0.08, 0.04, 0.1, 0.05, 0.07, 0.0, 0.03, 0.01, 0.02, 0.0, 0.0, 0.0, 0.11, 0.12, 0.01, 0.01, 0.05, 0.08, 0.17, 0.02, 0.0], "other_optical_frequencies_cm-1": [99, 122, 167, 183, 200, 233, 281, 342, 368, 392, 409, 421, 424, 439, 462, 476, 512, 526, 586, 628, 840, 882, 892, 931], "highest_polar_longitudinal_frequency_cm-1": 1013}, "structure": {"cell": {"a": 10.677, "b": 6.233, "c": 4.934}, "sites": [["Li", "4a", 0.0784, 0.243, 0], ["Li", "4a", 0.1621, 1.0006, 0.4997], ["Co", "4a", 0.1648, 0.4937, 0.4971], ["Si", "4a", 0.0861, 0.7502, 0.9927], ["O", "4a", 0.0588, 0.2469, 0.601], ["O", "4a", 0.0889, 0.7503, 0.6612], ["O", "4a", 0.1584, 0.5318, 0.0952], ["O", "4a", 0.1576, 0.9656, 0.1036]], "relaxed_in": "r²SCAN+U (U = 2.3 eV on Co)", "starting_structure": "a calculated one from the Materials Project"}, "ground_state": {"method": "r²SCAN+U", "program": "dft", "energy_above_hull_meV_per_atom": 0, "magnetic_order": "antiferromagnetic"}, "notes_on_the_results": {"notes": ["Of the 3.39 that the ions add to the mean permittivity, 0.33 comes from the vibration at 414 cm⁻¹ (kinetic energy 81% Li and 16% O). The lowest vibration that adds 0.1 or more is at 205 cm⁻¹ (45% O and 38% Co), and adds 0.12. The polar vibrations' mean frequency, weighted by what each adds and taken over inverse squares, is 402 cm⁻¹. That leaves out those under 205 cm⁻¹, which together add only 0.08.", "The lowest optical vibration's kinetic energy is 38% O, 38% Co and 17% Si, and the highest one's 55% O and 43% Si.", "For comparison, the crystal was relaxed again and calculated wholly in PBEsol, with a U of 3.32 eV on Co. Its volume there is 0.1% smaller. Its gap on the k-mesh is then 3.33 eV. That gives a mean electronic permittivity of 3.25 and a static one of 6.80, with the lowest vibration at 87 cm⁻¹. That relaxation, and any run in PBEsol with phonons or Berry phases, count in this record's times, but not in its values."]}, "run_times": {"this_property": ["r²SCAN+U finite-difference Γ-point phonons with their ground state (64 atoms, 16 k-points, spin-polarised): 31 min on one H100 GPU.", "r²SCAN+U single point with Berry-phase polarisation, 70 runs (64 atoms, 36 k-points, spin-polarised): 3.0 to 15 min each on 16 vCPUs, summing to 9.7 h.", "r²SCAN+U single point with Berry-phase polarisation, 27 runs (64 atoms, 36 k-points, spin-polarised): 40 to 44 s each on one H100 GPU, summing to 19 min.", "HSE06 single point (64 atoms, 4 k-points, spin-polarised): 11 min on 16 vCPUs (AMD EPYC).", "HSE06 DFPT permittivity and Born charges with their ground state (64 atoms, 4 k-points, spin-polarised): 45 min on 32 vCPUs (AMD EPYC).", "PBEsol+U single point, 2 runs (64 atoms, spin-polarised): 36 s (16 k-points) and 2.8 min (60 k-points) on 4 vCPUs (Intel Xeon 6975P-C).", "PBEsol+U single point (64 atoms, 16 k-points, spin-polarised): 32 s on 16 vCPUs (AMD EPYC).", "PBEsol+U search for the lowest filling of the orbitals (64 atoms, 4 k-points, spin-polarised, light settings): 3.5 min on 4 vCPUs (Intel Xeon Platinum 8259CL).", "PBEsol+U relaxation (64 atoms, 16 k-points, spin-polarised, 5 steps): 5 s on one H100 GPU.", "PBEsol+U single point with band energies (64 atoms, 60 k-points, bands at 68 k-points, spin-polarised): 2.8 min on 16 vCPUs (Intel Xeon).", "PBEsol+U single point with band energies (64 atoms, 60 k-points, bands at 22 k-points, spin-polarised): 4.5 min on 4 vCPUs (Intel Xeon 6975P-C).", "PBEsol+U DFPT Γ-point phonons, permittivity and Born charges with their ground state (64 atoms, 16 k-points, spin-polarised): 7.9 h on 16 vCPUs (AMD EPYC).", "Together these used 309 vCPU-hours and 50 min of an H100."]}}